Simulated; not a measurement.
{"formula": "TiBrCl", "space_group": "Pmn2_1", "property": "band gap", "method": {"name": "HSE06, without phonons or spin–orbit coupling", "program": "dft", "known_error": "In our tests on 44 magnetic insulators of 3d metals, HSE06 missed the measured gap, mostly an edge of absorption, by 0.7 eV on average, and was usually too wide."}, "notes": ["Whether the gap is direct is judged in the zone of the magnetic cell, which is twice as large as the crystal's primitive cell and folds its bands.", "Excitations within a partly filled d shell can absorb light far below this gap.", "The remaining notes are on the crystal's structure and ground state.", "r²SCAN+U+rVV10 can choose the wrong magnetic order, or give one to a crystal that really has none."], "caution": "The crystal's structure or ground state is in some doubt; see the notes after the results.", "values": {"band_gap_eV": 2.64, "gap_type": "indirect", "least_direct_gap_eV": 2.73, "sizes_of_the_largest_moments_within_atomic_spheres_μB": {"Ti": 1.55}}, "structure": {"cell": {"a": 3.793, "b": 6.575, "c": 12.294}, "sites": [["Ti", "2a", 0, -0.0985, -0.0014], ["Ti", "2a", 0, 0.5981, 0.5], ["Br", "2a", 0, 0.2663, 0.3709], ["Br", "2a", 0, 0.9332, 0.6269], ["Cl", "2a", 0, 0.2345, 0.89], ["Cl", "2a", 0, 0.5715, 0.1092]], "relaxed_in": "r²SCAN+U+rVV10 (U = 1.4 eV on Ti)", "starting_structure": "a calculated one from the Open Quantum Materials Database"}, "ground_state": {"method": "r²SCAN+U+rVV10", "program": "dft", "energy_above_hull_meV_per_atom": 6, "band_gap_eV": 2.11, "magnetic_order": "antiferromagnetic"}, "notes_on_the_results": {"notes": ["The remaining notes are on the crystal's structure and ground state.", "The crystal's relaxation moved far from the starting structure."]}, "run_times": {"this_property": ["HSE06 single point with band energies (24 atoms, 12 k-points, bands at 4 k-points, spin-polarised): 2.0 min on 16 vCPUs (Intel Xeon)."]}}